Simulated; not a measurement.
{"formula": "MgCoP4O12", "space_group": "C2/c", "property": "Bader charges", "method": {"name": "r²SCAN+U (U = 2.3 eV on Co), with Bader's analysis of the density", "program": "our DFT code", "known_error": "In our tests on over 100 crystals, our DFT code's and VASP's mean charges of an element differed by 0.01 e in the median, and by about 0.3 e at most, in perchlorates, where our DFT code's match a calculation with all the electrons."}, "notes": ["Sites are numbered by element in the order of the structure's list, and are given only where an element's atoms differ by 0.05 e or more.", "A Bader charge is not an oxidation state: in a salt it's usually smaller, and in an alloy it also counts how the atoms share the space.", "Our own script averages the atoms' charges, and gives any maximum of the density on a bond between two like atoms of a non-metal or metalloid to those atoms.", "The remaining notes are on the crystal's structure and ground state.", "In our tests on oxides, the gap in r²SCAN with a U missed measured ones by 0.5 eV on average, and was about as often too wide as too narrow.", "r²SCAN+U can choose the wrong magnetic order, or give one to a crystal that really has none."], "structure": {"cell": {"a": 11.768, "b": 8.267, "c": 10.023, "beta": 119.01}, "sites": [["Mg", "4e", 0, 0.552, 0.25], ["Co", "4c", 0.25, 0.25, 0], ["P", "8f", 0.0093, 0.2389, 0.4778], ["P", "8f", 0.1972, 0.0097, 0.6958], ["O", "8f", 0.0292, 0.3803, 0.4033], ["O", "8f", 0.0465, 0.2608, 0.9158], ["O", "8f", 0.0766, 0.108, 0.1495], ["O", "8f", 0.1447, 0.146, 0.5664], ["O", "8f", 0.1995, 0.421, 0.8225], ["O", "8f", 0.2326, 0.0777, 0.8466]], "relaxed_in": "r²SCAN+U (U = 2.3 eV on Co)", "starting_structure": "a calculated one from the Materials Project"}, "values": {"mean_charges_e": {"Mg": 1.8, "Co": 1.51, "P": 3.89, "O": -1.57}, "charges_of_unlike_sites_e": {"O1": -1.57, "O2": -1.56, "O3": -1.61, "O4": -1.6, "O5": -1.56, "O6": -1.53}, "mean_basin_volumes_Å3": {"Mg": 4.7, "Co": 9.1, "P": 2.8, "O": 15.6}}, "ground_state": {"method": "r²SCAN+U", "program": "our DFT code", "energy_above_hull_meV_per_atom": 0, "magnetic_order": "antiferromagnetic"}, "run_times": {"this_property": ["Our DFT code, r²SCAN+U single point with Bader charges (36 atoms, 100 k-points, spin-polarised): 1.9 min on 16 vCPUs (AMD EPYC)."]}}